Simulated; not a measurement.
{"property": "binding of a point defect to a dislocation", "host": "Ge", "host_structure": "diamond-cubic", "dislocation": "perfect screw dislocation", "burgers_vector": "1/2⟨110⟩, 4.02 Å long", "line": "⟨110⟩", "form": "glide set, reconstructed with a double period, which in r²SCAN lies 0.06 eV/Å above the lowest form found", "defect": "interstitial Ni", "series": ["Interstitials at the perfect screw dislocation (glide set) in Ge, by defect", "Interstitial Ni at the dislocations of Ge, by dislocation", "Interstitial Ni at the perfect screw dislocation (glide set) in diamond-cubic elements, by host"], "definition": "The defect's energy in the perfect crystal less that at its best place found at the core, each over the same cell without it, so that a positive value means attraction. The defect is defined by the atoms added and removed, and may take any shape. The main value has the Fermi level 48% of the way up each method's own gap, which is about as near to the middle as the clean cores stay neutral in HSE06, and on each side the charge that HSE06 makes stable there, among those found. The cores' own bands keep their filling.", "cell": "A periodic cell of 576 atoms, 16.1 Å long along the line, has two straight dislocations of opposite sign. Each lies 20 Å from the nearest other, and the cell was strained to cancel its mean stress, except along the line. They were begun undissociated, and the cell is too small for widely split partials. One dislocation takes the defect.", "method": "Plane-wave PAW DFT in our DFT code, at 0 K, with no vibrations or spin–orbit coupling. Every run has a cutoff of 330 eV (the middle of its fade, and below the program's default for many elements), with our DFT code's larger frozen core for Ge, and Gaussian smearing of 0.01 eV. r²SCAN relaxed the structures, at its own lattice. The values in HSE06 and a dielectric-dependent r²SCAN hybrid (5.6% exact exchange, which is 1/ε∞ in r²SCAN) are single points on those. Each supercell's energy follows our DFT code's search for lower electronic states, magnetic ones included. The reference is a perfect supercell of 576 atoms with the same length along the line. Forces are under 0.02 eV/Å, at the k-point (¼, ¼, ¼). Charged cells have Kumagai and Oba's correction, with r²SCAN's static permittivity (a mean of 17.7), and the two cells are aligned by the potential at the atoms farthest from the cores. A charge counts only where our own test finds its carriers bound to the defect, and not spread through the cell or along a core. A carrier that only a hybrid's own relaxation would trap is missed.", "search": "At the core the learned potential PET-OMat made 96 relaxations, from unlike hollows and other places and from random leaps. At each charge of the main search another learned potential relaxed 76 starts. In 96 more in all, the interstitial had changed places with a near atom. DFT relaxed 17 structures: the lowest of those, and at other charges its own lowest. The perfect crystal was searched likewise, with 7 in DFT.", "known_errors": "This kind of calculation missed its small check against measurements. In Si, r²SCAN binds neutral O 44% and neutral B 90% more strongly than measured, and neutral Au 53% more weakly, though measurements average over sites. A weaker check of sites, mostly against images of nitride alloys, passed with 9 of 10: in eight cases in GaN, AlN and diamond (four from one experiment) r²SCAN puts the solute on the observed side of the core, as its size alone would, and in GaN it picks the dislocation that gathers more Al, but not the one that gathers more Mg. Binding energies in other hosts, and the charge levels, are unchecked. In 15 repeats, a cell with 1.8 times the atoms changed r²SCAN's binding by 0.025 eV (3%) on average, and by up to 0.08 eV (20%) for a charged dopant in GaAs. In 5, a longer line changed it by 0.016 eV (1%) on average. In 29 random cases, two searches from different seeds, one twice as wide and neither with exchanges of atoms, gave main values within 0.05 eV in 25. For a vacancy and an interstitial in SiC they differed by 0.6 and 0.7 eV (19 and 66%). In 6 cases the energy at some charge differed by over 0.1 eV, so the other charges and the levels are less sure. On 67 bindings in 14 semiconductors, r²SCAN in VASP differed by 0.024 eV (2%) on average, and at most by 0.18 eV (43%), for Cu in InP. That leaves out five in which VASP ended in another spin state, and those in which it gave no value. In 58 tests of r²SCAN, PBEsol and RPBE on small cells, these settings gave forces within 0.5% of those at 600 eV with the default cores.", "doubts": ["Some of these results are doubtful; see the notes after them."], "charge": {"at_the_core": 0, "in_the_perfect_crystal": 0}, "binding_energy_eV": {"r²SCAN": 0.78, "HSE06": 0.66, "dielectric-dependent r²SCAN hybrid": 0.76}, "agreement": "All find attraction. They span 0.12 eV, or 16% of their mean size.", "by_charge": {"+2": {"r²SCAN at the core": "leaves holes in a band", "r²SCAN in the perfect crystal": "not calculated"}, "0": {"r²SCAN at the core": "6 Ge at 2.32–2.41 Å, 0.0 μB", "r²SCAN in the perfect crystal": "6 Ge at 2.40–2.41 Å, 0.0 μB", "binding_eV": {"r²SCAN": 0.78, "HSE06": 0.66}}, "−1": {"r²SCAN at the core": "5 Ge at 2.32–2.45 Å, 1.0 μB, but not stable while the clean core is neutral, so the core itself may hold these carriers", "r²SCAN in the perfect crystal": "5 Ge at 2.18–2.42 Å, 1.0 μB, and metastable, as freeing carriers to a band gains 1.29 eV"}, "−2": {"r²SCAN at the core": "5 Ge at 2.31–2.45 Å, 0.0 μB, but not stable while the clean core is neutral, so the core itself may hold these carriers", "r²SCAN in the perfect crystal": "5 Ge at 2.15–2.35 Å, 0.0 μB, and metastable, as freeing carriers to a band gains 1.25 eV"}}, "charge_levels": {"about": "Transitions between the charges that count, in eV above the perfect crystal's valence edge, so with no shallow, hydrogen-like ones. HSE06 has only the charges that r²SCAN makes stable, or nearly so, in or near its gap, at the core or in the crystal. The core's are given only within the window in which the clean core stays neutral, as judged by the clean array's bands and by opening a bond to trap two carriers.", "r²SCAN": {"crystal's_gap": 0.34, "in_the_perfect_crystal": "none found", "window": [0.05, 0.15], "at_the_core": "none found", "binding_eV_with_the_Fermi_level_at_the_window's_ends": [0.78, 0.78]}, "HSE06": {"crystal's_gap": 0.77, "in_the_perfect_crystal": "none found", "window": [0.17, 0.42], "at_the_core": "none found", "binding_eV_with_the_Fermi_level_at_the_window's_ends": [0.66, 0.66]}}, "by_place": {"about": "r²SCAN's binding at each unlike place that it relaxed, with the charge 0 there and in the perfect crystal. ", "columns": ["x from the core's middle (Å)", "y", "the clean site's volume (% over the crystal's)", "nearest atoms", "binding (eV)"], "rows": [[1.1, 1.5, 4.5, "6 Ge at 2.32–2.41 Å", 0.78], [2.6, 0.2, 2.9, "5 Ge at 2.33–2.46 Å", 0.5], [0.7, -0.2, 4.7, "4 Ge at 2.26–2.53 Å", 0.48], [3.6, 2.6, 2.6, "6 Ge at 2.32–2.70 Å", 0.39], [3.4, 4.9, 1.8, "6 Ge at 2.36–2.42 Å", 0.36], [-4.5, -1.6, -0.1, "6 Ge at 2.29–2.50 Å", 0.32]]}, "structures_in_r²SCAN": {"about": "Of the main states. Atoms are given in Å from the guest, with z along the line, and at the core y normal to {111}. The crystal's nearest neighbours are 2.46 Å apart. An interstitial's clean site is the six nearest atoms of the clean cell. A Löwdin charge depends on its basis, and suits only a comparison of the two places.", "clean_core": {"period_ang": 8.03, "in_8.03_ang_of_line": {"rings_of_3_4_5_or_7_atoms": {"5": 4, "7": 8}, "atoms_without_their_four_usual_neighbours": {}}, "shortest_and_longest_bonds_ang": {"Ge–Ge": [2.4, 2.64]}, "least_and_greatest_bond_angle_deg": [92, 126]}, "at_the_core": {"ang_from_the_core's_middle": 1.9, "clean_site's_Voronoi_volume_percent_over_the_crystal's": 4.5, "electron's_potential_energy_at_the_clean_site_over_the_far_atoms'_eV": -0.0, "nearest_atoms": "6 Ge at 2.32–2.41 Å", "host_atoms_that_moved_over_0.3_bonds": 0, "Lowdin_charge_e": 0.56, "moment_added_to_the_cell_muB": 0.0, "atoms": ["Ni 0.00 0.00 0.00", "Ge 1.91 -1.29 0.23", "Ge -1.86 1.37 -0.23", "Ge -1.91 -1.06 0.84", "Ge -0.34 -2.18 -0.82", "Ge 1.75 1.29 1.02", "Ge 0.60 2.11 -0.99", "Ge 1.82 1.26 -3.09", "Ge 0.54 2.16 3.11", "Ge -0.24 -2.14 -3.41", "Ge -1.91 -0.97 3.43", "Ge 3.20 -2.05 -1.74", "Ge -3.03 2.31 1.74", "Ge 3.00 -2.03 2.29", "Ge -2.94 2.13 -2.29", "Ge 1.98 -1.17 -3.63", "Ge -1.79 1.46 3.64"]}, "in_the_perfect_crystal": {"nearest_atoms": "6 Ge at 2.40–2.41 Å", "host_atoms_that_moved_over_0.3_bonds": 0, "Lowdin_charge_e": 0.49, "moment_added_to_the_cell_muB": 0.0, "relaxation_volume_from_the_cell's_pressure_ang3": 7.5, "atoms": ["Ni 0.00 0.00 0.00", "Ge -1.20 2.08 0.00", "Ge 0.02 1.26 -2.05", "Ge 1.20 -2.08 0.00", "Ge 0.02 1.26 2.05", "Ge -0.02 -1.26 2.05", "Ge -0.02 -1.26 -2.05", "Ge -3.46 -1.23 0.00", "Ge 3.47 1.23 0.00", "Ge -3.50 1.24 0.00", "Ge -2.34 -2.06 2.02", "Ge -2.34 -2.06 -2.02", "Ge 2.34 2.06 2.02", "Ge 2.34 2.06 -2.02", "Ge 3.51 -1.24 0.00"]}}, "notes_on_the_results": {"doubts": ["In r²SCAN the clean cell would itself take up charge at that Fermi level, so the neutral line isn't the true reference there.", "Our DFT code warned of gap_may_close in HSE06 and the dielectric-dependent r²SCAN hybrid."]}, "run_times": ["r²SCAN relaxation of the host alone in the dipole's cell, with a search for lower electronic states, in our DFT code (576 atoms): 391 s on 32 vCPUs (AMD EPYC).", "a search of a defect's sites and shapes, with the learned potential PET-OMat, 2 runs (576 atoms): 245 to 295 s each on 16 vCPUs (Intel Xeon).", "r²SCAN relaxation of the defect in the dipole's cell, with a search for lower electronic states, in our DFT code, 17 runs (577 atoms): 51 to 82 s each on one H100.", "relaxations with a learned potential, and not DFT, 11 runs (577 atoms): 4 to 19 s each on one shared H100.", "r²SCAN relaxation of the host after the guest has left, in the dipole's cell, with a search for lower electronic states, in our DFT code, 4 runs (576 atoms): 30 to 40 s each on one H100.", "HSE06 single point of the defect in the dipole's cell, with a search for lower electronic states, in our DFT code, 3 runs (577 atoms): 69 to 147 s each on one H100.", "HSE06 single point of the host alone in the dipole's cell, with a search for lower electronic states, in our DFT code (576 atoms): 47 s on one H200.", "r²SCAN relaxation of carriers that the clean core traps, in the dipole's cell, with a search for lower electronic states, in our DFT code, 2 runs (576 atoms): 489 to 642 s each on 32 vCPUs (AMD EPYC).", "dielectric-dependent r²SCAN hybrid single point of the defect in the dipole's cell, with a search for lower electronic states, in our DFT code (577 atoms): 78 s on one H100.", "dielectric-dependent r²SCAN hybrid single point of the host alone in the dipole's cell, with a search for lower electronic states, in our DFT code (576 atoms): 63 s on one H100.", "r²SCAN relaxation of the host alone in the perfect supercell, with a search for lower electronic states, in our DFT code (576 atoms): 359 s on 32 vCPUs (AMD EPYC).", "r²SCAN relaxation of the defect in the perfect supercell, with a search for lower electronic states, in our DFT code, 7 runs (577 atoms): 38 to 73 s each on one H100.", "HSE06 single point of the defect in the perfect supercell, with a search for lower electronic states, in our DFT code (577 atoms): 68 s on one H100.", "HSE06 single point of the host alone in the perfect supercell, with a search for lower electronic states, in our DFT code (576 atoms): 46 s on one H200.", "dielectric-dependent r²SCAN hybrid single point of the defect in the perfect supercell, with a search for lower electronic states, in our DFT code (577 atoms): 77 s on one H100.", "dielectric-dependent r²SCAN hybrid single point of the host alone in the perfect supercell, with a search for lower electronic states, in our DFT code (576 atoms): 62 s on one H200."]}